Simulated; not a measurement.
{"formula": "Li7N2H", "space_group": "R-3m", "property": "relaxed structure and formation energy", "method": {"name": "r²SCAN", "program": "dft", "known_error": "On compounds other than oxides and halides in our tests, it missed measured formation enthalpies by 0.06 eV per atom and volumes by 1.6% on average. Its competing phases and elements may have used any of our builds. Put on one zero, their energies agreed within 0.13 meV per atom in nine of ten, but about one magnetic run in fifty ended in another state."}, "notes": ["A learned potential took the relaxation's first steps, and DFT finished it. No distortion of lower symmetry was looked for, except any that an order of spins or orbitals brings, so the crystal may be unstable against one.", "The hull is built from a list of measured and predicted phases of these elements, in the same method. Most of those were relaxed by a learned potential and then loosely by DFT, which in a few left the potential's cell as it was.", "A label such as Li1 counts that element's sites, in the structure's order.", "The formation energy is relative to bcc Li, N₂ molecules and H₂ molecules.", "Our list of phases has no other structure of this formula, so none was compared.", "The gap in r²SCAN is typically 20 to 30% too narrow, by our tests."], "values": {"formation_energy_eV_per_atom": -0.418, "energy_above_hull_meV_per_atom": 35, "cohesive_energy_eV_per_atom": 2.71, "band_gap_eV": 1.17, "gap_is_direct": false, "least_direct_gap_eV": 1.92, "density_g_per_cm3": 1.21, "volume_Å3_per_atom": 10.62, "magnetic_order": "none", "dimensions_of_bonding": 3, "is_polar": false, "nearest_neighbours_Å": {"Li–N": 1.89, "Li–H": 2.31}, "neighbours": {"Li1": "2 N at 1.93 Å (180° apart)", "Li2": "1 N at 1.89 Å and 3 H at 2.31 Å [LiNH₃ tetrahedron, uneven bonds, angles 100 to 118°]", "Li3": "3 N at 2.06 Å [LiN₃ trigonal plane]", "Li4": "3 N at 2.06 Å, 6 Li (3 at 2.10 and 3 at 2.62 Å) and 1 H at 2.72 Å", "N": "8 Li (1 at 1.89, 1 at 1.93 and 6 at 2.06 Å) [distorted NLi₈ hexagonal bipyramid]", "H": "8 Li (6 at 2.31 and 2 at 2.72 Å)"}, "lowest_mixture_of_other_formulas": [{"formula": "Li4NH", "space_group": "I4_1/a", "share_of_atoms": 0.6, "formation_energy_eV_per_atom": -0.457, "structure_is_from": "the Materials Project"}, {"formula": "Li3N", "space_group": "P6/mmm", "share_of_atoms": 0.4, "formation_energy_eV_per_atom": -0.446, "structure_is_from": "the Materials Project"}], "energy_above_that_mixture_meV_per_atom": 35}, "structure": {"cell": {"a": 3.541, "c": 29.356}, "sites": [["Li", "3a", 0, 0, 0], ["Li", "6c", 0, 0, 0.1302], ["Li", "6c", 0, 0, 0.2757], ["Li", "6c", 0, 0, 0.4075], ["N", "6c", 0, 0, 0.0657], ["H", "3b", 0, 0, 0.5]], "relaxed_in": "r²SCAN", "before_relaxation": {"source": "a calculated one from the Alexandria database", "space_group": "R-3m", "cell": {"a": 3.571, "c": 29.44}, "sites": [["Li", "3a", 0, 0, 0], ["Li", "6c", 0, 0, 0.1313], ["Li", "6c", 0, 0, 0.2763], ["Li", "6c", 0, 0, 0.4088], ["N", "6c", 0, 0, 0.0661], ["H", "3b", 0, 0, 0.5]]}}, "notes_on_the_results": {"notes": ["Through its 1 to 3 N and 0 to 3 H, each Li shares edges with 0 to 6 Li, and corners with 14 to 16 Li (Li–N/H–Li 83 to 180°).", "The relaxed crystal is itself among the listed phases, one from Alexandria.", "No moments survive from a start with parallel spins.", "The band gap is indirect, from the zone-boundary point k = (0, 0, 1.5) to the zone-boundary point k = (0, 0.5, 1). The least direct gap lies at the zone-boundary point k = (0, 0.5, 1). Here k is in the reciprocal axes of the conventional cell."]}, "run_times": {"relaxation_and_ground_state": ["The learned potential PET-MAD, first guess at the structure, which DFT may not use (10 atoms): 14 s on 4 vCPUs (AMD EPYC).", "r²SCAN single point (10 atoms, 100 k-points, spin-polarised): 10 s on 4 vCPUs (Intel Xeon Platinum 8223CL).", "r²SCAN relaxation (10 atoms, 100 k-points, 6 steps): 5 s on 16 vCPUs (AMD EPYC).", "r²SCAN relaxation (10 atoms, 432 k-points, 2 steps): 4 s on 4 vCPUs (AMD EPYC).", "r²SCAN single point with band energies, 2 runs (10 atoms, 100 k-points): 3 s (bands at 25 k-points) and 4 s (bands at 89 k-points) on 4 vCPUs.", "Together these used 3.7 vCPU-minutes."]}}